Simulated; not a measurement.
{"formula": "MoZn5Al8", "space_group": "I-4m2", "property": "optical response and colour of a metal", "method": {"name": "r²SCAN", "program": "dft", "known_error": "In our tests on 21 metals, its reflectance near 633 nm missed the measured one by 4 percentage points in the median, but by 19 to 28 in copper, TiN and AuAl₂, and in an earlier test by 38 in VN."}, "notes": ["The spectrum is that of independent particles, without local fields or spin–orbit coupling. The free electrons' damping isn't calculated, but taken as 0.1 eV. The transitions between bands are smeared by 0.1 eV, and their lifetimes, which would smooth peaks and dips, are left out.", "A reflectance is a flat surface's at normal incidence, and the colour is that of its mirror reflection in daylight. They and ε are means over polarisations. The film is free-standing and has that mean ε, and the sunlight is AM1.5G. The sphere is far smaller than the wavelength, and a value for a range is a mean over photon energy.", "The lowest plasmon is taken as the first energy at which ε₁ rises through zero with an ε₂ under 2, or under 5 if that zero is sharp. The strongest peak of energy loss can lie far higher. Over 8 eV ε₁ often grazes zero, so the plasmon can be many eV wide, and another zero could have counted. Its energy hasn't been tested against measurement."], "values": {"unscreened_plasma_energy_of_free_electrons_eV": 3.94, "least_unscreened_plasma_energy_over_polarisations_eV": 3.44, "polarisation_of_plasmon_and_onset": "across c", "lowest_plasmon_eV": 15.68, "interband_onset_eV": null, "reflectance_percent": {"450 nm": 67, "550 nm": 67, "633 nm": 63, "650 nm": 63}, "permittivity_at_633_nm": {"ε1": 3.9, "ε2": 39}, "interband_ε2": {"0.5 eV": 72, "0.75 eV": 48, "1 eV": 47, "1.25 eV": 50, "1.5 eV": 40, "2 eV": 39, "3 eV": 24, "5 eV": 6.1}, "colour_CIELAB": {"L*": 85, "a*": -2, "b*": -1, "C*": 2}, "sunlight_absorbed_by_an_opaque_piece_percent": 35, "daylight_through_a_10_nm_film_percent": 9, "width_of_hyperbolic_range_eV": 0.0, "absorption_of_a_small_sphere_in_water_um2_per_um3": {"400 to 700 nm": 7.7, "700 to 1350 nm": 3.1}, "mean_interband_ε2_from_800_to_2500_nm": 49}, "structure": {"cell": {"a": 8.402, "c": 6.424}, "sites": [["Mo", "2a", 0, 0, 0], ["Zn", "2c", 0, 0.5, 0.25], ["Zn", "8i", 0.28, 0, 0.286], ["Al", "8g", 0.2192, 0.2192, 0], ["Al", "8i", 0.1865, 0, 0.6785]], "relaxed_in": "r²SCAN", "starting_structure": "a calculated one from the Alexandria database"}, "ground_state": {"method": "r²SCAN", "program": "dft", "energy_above_hull_meV_per_atom": 111, "magnetic_order": "none"}, "notes_on_the_results": {"notes": ["The free electrons' plasma energy is 3.94 eV (4.2 across c and 3.4 along c). The plasmon is given for light polarised across c, where the crystal conducts best. That polarisation's ε₁ first rises through zero at 0.71 eV, but with an ε₂ of 55 that is too damped to count as a plasmon. The lowest zero that is sharp, or has little loss, is the plasmon at 15.68 eV.", "For light polarised across c, the ε₂ of the transitions between bands is already over 1 at 0.3 eV, the lowest energy that is looked at, so no onset is given. A clear window, in which it stays under 1 just above the plasmon, is looked for only where the plasmon lies under 5 eV.", "At 633 nm, by axis, ε is −1.1 + 38i across c and 14 + 39i along c. Depending on the polarisation, it reflects 64% across c and 60% along c, a contrast of 4 points.", "The absorption of a small sphere of it in water has no strong, clear peak between 0.5 and 5 eV, but rises to 49 μm² per μm³ by 5 eV. The sphere's plasmon needs ε₁ near −3.5 and a small ε₂.", "From 1.84 eV to 2.25 eV, ε₁ is negative for one polarisation and positive for another, and that is the widest of several such stretches. But to count as hyperbolic it has to be larger in size than ε₂ in both, and no such range is 0.05 eV wide. Within that stretch it comes nearest at 2.19 eV, where ε is −4.3 + 40i across c and 5.8 + 48i along c."]}, "run_times": {"this_property": ["r²SCAN single point with independent-particle optics (14 atoms, 256 k-points, 128-point k-mesh for the optics, 123 bands, k·p interpolation between the k-points): 1.9 min on 4 vCPUs (Intel Xeon)."]}}